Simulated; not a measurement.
{"subject": "A step of wet etching: the Ge–H bond of GeH₂(SiH₃)–H, attacked in water by NH₂O⁻, with 3 further water molecules", "context": "The cluster is a free molecule that stands for one site of SiGe, with no lattice to hold it. The etchant is met in alkalis with hydroxylamine. Clusters and etchants are crossed systematically, so this needn't be a workable etch, and one step's rate isn't a film's etch rate.", "cluster_smiles": "[SiH3][GeH2:1][H:2]", "etchant_smiles": "[O-:3]N", "numbered_atoms": "1 is the centre, 2 leaves it, and 3 or an atom like it attacks. Protons on N, O, S and halogens are free to move, so the names are of the starting forms.", "total_charge": -1, "method": {"search": "A learned potential (OrbMol-v2), with a correction for the solvent that we fitted to DFT, searched at random for the complexes, intermediates and saddles, with protons passing directly or by way of the other molecules. It kept only paths on which the named etchant breaks the named bond, though a water may bind the centre too, and which leave the cluster's other bonds whole. So an attack by another of the molecules, on another bond or on a capping group may be faster. Most of that search ran on a quicker network that we taught to copy the potential, which then refined the lowest. All structures are closed shells, so no path by way of radicals, or of the solid's own electrons and holes, was searched.", "structures_and_vibrations": "B3LYP-D4 in PySCF, in a C-PCM continuum of water with SMD's radii (but at least 2 Å for metals), then converged the lowest candidates, followed each saddle downhill to both its ends by relaxations in short steps, and gave the vibrations, by differences of its forces. Its basis is def2-SVP on H to F, and def2-TZVP on heavier atoms without the main groups' f functions, with diffuse functions on N, chalcogens and halogens. Every structure, vibration and energy here is from DFT or beyond. ", "energies": "Final energies are single points by PySCF, in the def2-TZVPD basis with density fitting, in SMD's continuum of water at 25 °C, with SMD18's radii for Br and I and at least 2 Å for each metal. Elements past Kr have def2's scalar-relativistic core potentials, and there is no other relativity, no spin–orbit coupling and no counterpoise correction. The second continuum is C-PCM, with 1.2 times the van der Waals radii (1.32 Å for H, and at least 2.4 Å for metals) and no surface tensions. The values in a vacuum are on the same structures. There most ions with two or more negative charges don't bind their last electrons, which only the basis holds in. CCSD(T) is a composite estimate of its basis limit in a vacuum, with ωB97M-V's solvation energy added: Hartree–Fock in quadruple zeta, MP2's correlation extrapolated from triple and quadruple zeta (both by PySCF), and Psi4's DLPNO-CCSD(T) less its local MP2 in triple zeta, with its normal cut-offs, but for a tight one on pairs and looser ones on triples. The bases are jun-cc-pV(n+d)Z for H, B to F and Al to Cl, cc-pwCVnZ for the d block, and aug-cc-pwCVnZ less its highest diffuse shell for the heavier p block, with core potentials from Cu on. The d block's outer cores and the heavier p block's d shells are correlated, and other cores are frozen. On 14 small reactions of ours, the local approximation was 0.014 eV (0.6% of their mean size) from canonical CCSD(T) on average, and at most 0.04 eV (3%), and bound every complex a little too weakly.", "charges_and_bond_orders": "Charges, Wiberg's bond orders (both in intrinsic atomic orbitals) and frontier levels are ωB97M-V's in SMD. Atoms are numbered by their lines in that point's own structure, and angles are in degrees.", "free_energies": "A free energy adds to each method's energy the zero-point and thermal terms of a rigid rotor and harmonic oscillator, with Grimme's free-rotor entropy for soft modes, at 1 mol/L. Each state is the lowest arrangement that was found for it, with no symmetry number or entropy of conformers, so values are for one bond. Changes of conformer and of hydrogen bonds, the moves of protons away from an intermediate's centre or within the reactants' and products' complexes, and a metal's uptake of water are all taken to be fast.", "barriers_and_rates": "The barrier is the largest rise in free energy along the path, from the separate reactants, their complex, or any intermediate that is reached before that rise's top. B3LYP-D4, with estimated thermal terms, judges which minima off the path are so reached. But where such a minimum seemed deep enough to raise the barrier, and its way in lay within about 30 kJ/mol of that top, ωB97M-V at 25 °C settles it for all methods. Every method's barrier is along the path that is lowest by ωB97M-V, which needn't be its own lowest. Rates are Eyring's, with no tunnelling or recrossing. The continuum is that of pure water at 25 °C at every temperature, which is a rough stand-in for a hot or concentrated bath, and its own entropy is counted in the energy. Bringing molecules together costs a gas's entropy here, so a barrier from the separate reactants probably grows too fast with temperature, by roughly 15 kJ/mol in 100 K, and these rates give no reliable activation energy."}, "known_errors": "These calculations missed their check against measurements, in every method. On 31 measured rates of molecules in water, ωB97M-V's barriers are 13 kJ/mol (17%) off on average, which is over a hundredfold in rate. It orders 49 of 53 clearly different pairs of molecules' rates rightly, but its differences are about as far off as the measured ones are large. Against 19 etch rates of Si, Ge and their compounds, each taken as one site's barrier, it's 27 kJ/mol (30%) off, and orders only 16 of 21 clear pairs rightly, so it doesn't predict selectivities. Its 22 activation energies are 30 kJ/mol (51%) too low on average. No molecule tested an oxidation, fluoride's attack on Si, or any bond of Si or Ge but Si–O, and nothing tested HfO₂, ZrO₂, a low-k film or any III–V compound but AlN. For bonds of Ge, ωB97M-V rightly makes SiGe slower than Si in TMAH, but with a barrier 40 kJ/mol (46%) too high. That of Ge in H₂O₂ is 57 (83%) too high, which wrongly makes it slower than Si there, though it really etches far faster. In our own tests, three new searches in place of the one, with an earlier and less thorough way of following them up, moved 102 barriers by 4 kJ/mol (6%) on average, 13 of them by over 10, and by at most 26. Converging and vibrating the structures again in a triple-zeta basis on every atom moved 21 smaller cases' barriers by 1.2 kJ/mol (1.4%) on average, and by at most 4. The forces leave out the grid's response. Adding it, on a finer grid, moved 34 structures' free energies by 0.3 kJ/mol on average (0.4% of a typical barrier), and by at most 3.", "separate_reactants": {"about": "The zero of every level is the cluster alone at 1 mol/L, and the etchant together with its waters at 1 mol/L, each in the continuum. The etchant's waters are arranged as in a further search, for forms with fewer hydrogen bonds, whose softer vibrations lower the free energy. ", "cluster": {"centre": "Ge2", "centre's_charge": 0.23, "centre's_neighbours": [{"atoms": "Ge2–H6", "group": "H, which leaves", "length_ang": 1.542, "bond_order": 0.97, "charge": -0.09}, {"atoms": "Ge2–Si1", "group": "SiH₃", "length_ang": 2.39, "bond_order": 1.01, "charge": 0.43, "angle_from_the_leaving_atom": 111}, {"atoms": "Ge2–H7", "group": "H", "length_ang": 1.542, "bond_order": 0.97, "charge": -0.09, "angle_from_the_leaving_atom": 108}, {"atoms": "Ge2–H8", "group": "H", "length_ang": 1.542, "bond_order": 0.97, "charge": -0.09, "angle_from_the_leaving_atom": 108}], "highest_filled_eV": -10.049, "lowest_empty_eV": 1.314}, "etchant_with_its_waters": {"molecules": "H₂NO⁻ + 3 H₂O", "highest_filled_eV": -8.154, "imaginary_modes_counted_as_real_per_cm": ["20i"]}}, "mechanism": "associative: the centre takes a new group, and the bond breaks afterwards", "lowest_path_found": [{"point": "the reactants' complex", "molecules": "GeSiH₆ + H₂NO⁻ + 3 H₂O", "free_energy_at_25_C_kJ_per_mol": {"ωB97M-V": 37.3, "PBE0-D3(BJ)": 36.3, "r²SCAN-D4": 35.4, "LC-ωPBE-D3(BJ)": 37.7, "CCSD(T)": 41.2, "ωB97M-V in C-PCM": 48.3}, "energy_without_thermal_terms_by_ωB97M-V_kJ_per_mol": -25.8, "centre": "Ge2", "centre's_charge": 0.22, "centre's_neighbours": [{"atoms": "Ge2–H3", "group": "H, which leaves", "length_ang": 1.541, "bond_order": 0.97, "charge": -0.09}, {"atoms": "Ge2–Si1", "group": "SiH₃", "length_ang": 2.389, "bond_order": 1.01, "charge": 0.42, "angle_from_the_leaving_atom": 111}, {"atoms": "Ge2–H12", "group": "H", "length_ang": 1.541, "bond_order": 0.97, "charge": -0.09, "angle_from_the_leaving_atom": 108}, {"atoms": "Ge2–H13", "group": "H", "length_ang": 1.545, "bond_order": 0.97, "charge": -0.09, "angle_from_the_leaving_atom": 108}]}, {"point": "saddle 1", "what": "Between the two ends of its descents, Ge2–O4 forms.", "unstable_mode_per_cm": "48i", "that_mode_mostly_changes": ["Ge2–O4"], "free_energy_at_25_C_kJ_per_mol": {"ωB97M-V": 83.4, "PBE0-D3(BJ)": 86.5, "r²SCAN-D4": 86.7, "LC-ωPBE-D3(BJ)": 89.7, "CCSD(T)": 92.1, "ωB97M-V in C-PCM": 98.6}, "energy_without_thermal_terms_by_ωB97M-V_kJ_per_mol": 32.2, "note": "By ωB97M-V, with the thermal terms, it lies under a neighbouring minimum, and so is no barrier from that side.", "centre": "Ge2", "centre's_charge": 0.27, "centre's_neighbours": [{"atoms": "Ge2–H3", "group": "H, which leaves", "length_ang": 1.596, "bond_order": 0.85, "charge": -0.19}, {"atoms": "Ge2–Si1", "group": "SiH₃", "length_ang": 2.382, "bond_order": 0.99, "charge": 0.43, "angle_from_the_leaving_atom": 105}, {"atoms": "Ge2–O4", "group": "O(N)", "length_ang": 2.536, "bond_order": 0.14, "charge": -0.84, "hydrogen_bonds_accepted": 0, "angle_from_the_leaving_atom": 178}, {"atoms": "Ge2–H12", "group": "H", "length_ang": 1.543, "bond_order": 0.95, "charge": -0.1, "angle_from_the_leaving_atom": 101}, {"atoms": "Ge2–H13", "group": "H", "length_ang": 1.543, "bond_order": 0.96, "charge": -0.1, "angle_from_the_leaving_atom": 101}], "other_imaginary_modes_counted_as_real_per_cm": ["22i"]}, {"point": "intermediate 1", "what": "an adduct", "molecules": "GeSiH₈NO⁻ + 3 H₂O", "free_energy_at_25_C_kJ_per_mol": {"ωB97M-V": 87.3, "PBE0-D3(BJ)": 86.8, "r²SCAN-D4": 86.1, "LC-ωPBE-D3(BJ)": 94.7, "CCSD(T)": 100.7, "ωB97M-V in C-PCM": 88.9}, "energy_without_thermal_terms_by_ωB97M-V_kJ_per_mol": 22.0, "centre": "Ge2", "centre's_charge": 0.35, "centre's_neighbours": [{"atoms": "Ge2–H3", "group": "H, which leaves", "length_ang": 1.658, "bond_order": 0.75, "charge": -0.26}, {"atoms": "Ge2–Si1", "group": "SiH₃", "length_ang": 2.39, "bond_order": 0.98, "charge": 0.39, "angle_from_the_leaving_atom": 94}, {"atoms": "Ge2–O4", "group": "O(N)", "length_ang": 2.201, "bond_order": 0.27, "charge": -0.78, "hydrogen_bonds_accepted": 0, "angle_from_the_leaving_atom": 175}, {"atoms": "Ge2–H12", "group": "H", "length_ang": 1.547, "bond_order": 0.93, "charge": -0.12, "angle_from_the_leaving_atom": 96}, {"atoms": "Ge2–H13", "group": "H", "length_ang": 1.551, "bond_order": 0.92, "charge": -0.12, "angle_from_the_leaving_atom": 95}]}, {"point": "saddle 2", "what": "Between the two ends of its descents, Ge2–H3 breaks and H19 moves from O7 to H3.", "unstable_mode_per_cm": "823i", "that_mode_mostly_changes": ["O7–H19", "H3–H19"], "free_energy_at_25_C_kJ_per_mol": {"ωB97M-V": 130.8, "PBE0-D3(BJ)": 125.3, "r²SCAN-D4": 116.9, "LC-ωPBE-D3(BJ)": 135.5, "CCSD(T)": 146.1, "ωB97M-V in C-PCM": 128.8}, "energy_without_thermal_terms_by_ωB97M-V_kJ_per_mol": 74.2, "centre": "Ge2", "centre's_charge": 0.56, "centre's_neighbours": [{"atoms": "Ge2–H3", "group": "H₂, which leaves", "length_ang": 2.198, "bond_order": 0.18, "charge": -0.29}, {"atoms": "Ge2–Si1", "group": "SiH₃", "length_ang": 2.383, "bond_order": 0.97, "charge": 0.41, "angle_from_the_leaving_atom": 77}, {"atoms": "Ge2–O4", "group": "O(N)", "length_ang": 1.91, "bond_order": 0.56, "charge": -0.66, "hydrogen_bonds_accepted": 0, "angle_from_the_leaving_atom": 176}, {"atoms": "Ge2–H12", "group": "H", "length_ang": 1.537, "bond_order": 0.93, "charge": -0.1, "angle_from_the_leaving_atom": 82}, {"atoms": "Ge2–H13", "group": "H", "length_ang": 1.539, "bond_order": 0.94, "charge": -0.09, "angle_from_the_leaving_atom": 81}], "other_changing_bonds": [{"atoms": "H3–H19", "length_ang": 0.959, "bond_order": 0.55}, {"atoms": "O7–H19", "length_ang": 1.32, "bond_order": 0.34}]}, {"point": "the products' complex", "molecules": "GeSiH₈NO₂⁻ + H₂ + 2 H₂O", "free_energy_at_25_C_kJ_per_mol": {"ωB97M-V": 29.7, "PBE0-D3(BJ)": 38.6, "r²SCAN-D4": 28.0, "LC-ωPBE-D3(BJ)": 39.3, "CCSD(T)": 41.3, "ωB97M-V in C-PCM": 29.9}, "energy_without_thermal_terms_by_ωB97M-V_kJ_per_mol": -11.8, "centre": "Ge2", "centre's_charge": 0.66, "centre's_neighbours": [{"atoms": "Ge2–H3", "group": "H₂, which leaves", "length_ang": 3.724, "bond_order": 0, "charge": -0.0}, {"atoms": "Ge2–Si1", "group": "SiH₃", "length_ang": 2.395, "bond_order": 0.95, "charge": 0.36}, {"atoms": "Ge2–O4", "group": "O(N)", "length_ang": 2.102, "bond_order": 0.38, "charge": -0.64, "hydrogen_bonds_accepted": 1}, {"atoms": "Ge2–O8", "group": "OH", "length_ang": 1.978, "bond_order": 0.51, "charge": -0.99, "hydrogen_bonds_accepted": 0}, {"atoms": "Ge2–H12", "group": "H", "length_ang": 1.543, "bond_order": 0.92, "charge": -0.13}, {"atoms": "Ge2–H13", "group": "H", "length_ang": 1.552, "bond_order": 0.91, "charge": -0.14}]}], "barrier": {"at_25_C_kJ_per_mol": {"ωB97M-V": 130.8, "PBE0-D3(BJ)": 125.3, "r²SCAN-D4": 116.9, "LC-ωPBE-D3(BJ)": 135.5, "CCSD(T)": 146.1, "ωB97M-V in C-PCM": 128.8}, "range_over_the_methods_kJ_per_mol": 29.2, "that_range_as_percent_of_ωB97M-V's_barrier": 22, "by_ωB97M-V_it_runs": "from the separate reactants to saddle 2", "its_parts_by_ωB97M-V_kJ_per_mol": {"energy_in_a_vacuum": 42.4, "the_continuum": 31.8, "zero_point_energy": 0.8, "thermal_enthalpy": -3.3, "minus_T_times_entropy": 59.1}, "the_same_rise_by_the_structures'_B3LYP-D4_kJ_per_mol": 131.2}, "rates": [{"celsius": 25, "barrier_by_ωB97M-V_kJ_per_mol": 130.8, "log10_of_the_rate_per_second_with_1_mol_per_L_of_etchant": {"ωB97M-V": -10.1, "PBE0-D3(BJ)": -9.2, "r²SCAN-D4": -7.7, "LC-ωPBE-D3(BJ)": -11.0, "CCSD(T)": -12.8, "ωB97M-V in C-PCM": -9.8}, "log10_of_the_dilute_rate_constant_from_the_separate_reactants_by_ωB97M-V_L_per_mol_s": -10.1}, {"celsius": 80, "barrier_by_ωB97M-V_kJ_per_mol": 141.4, "log10_of_the_rate_per_second_with_1_mol_per_L_of_etchant": {"ωB97M-V": -8.0, "PBE0-D3(BJ)": -7.2, "r²SCAN-D4": -6.0, "LC-ωPBE-D3(BJ)": -8.7, "CCSD(T)": -10.3, "ωB97M-V in C-PCM": -7.7}}], "net_reaction": {"about": "That bond's reaction with the neutral reagent, between separate molecules in the continuum with no explicit water, each at 1 mol/L but for water, which is pure. Against eight measured equilibria, ωB97M-V's net reactions are 28 kJ/mol (109%) too favourable for the four in which HF replaces a borate's OH, and 6 (47%) off on average for the rest.", "smiles": "NO + [SiH3][GeH3] >> N[O][GeH2][SiH3] + [H][H]", "free_energy_at_25_C_kJ_per_mol": {"ωB97M-V": 13.5, "PBE0-D3(BJ)": 20.3, "r²SCAN-D4": 8.7, "LC-ωPBE-D3(BJ)": 18.9, "CCSD(T)": 14.9, "ωB97M-V in C-PCM": 11.7}, "energy_without_thermal_terms_by_ωB97M-V_kJ_per_mol": 15.4}, "other_saddles_or_held_points": {"about": "These are the structures' own B3LYP-D4 energies, with no thermal terms, above the reactants' complex. None is on the paths above.", "list": [{"between": ["intermediate 1", "an intermediate with the bond broken and a new group on the centre"], "is_a_saddle": false, "energy_kJ_per_mol": 106.2, "changing_bonds_ang": ["Ge–H 3.10"]}, {"between": ["the products' complex", "an intermediate with the bond broken and a new group on the centre"], "is_a_saddle": true, "energy_kJ_per_mol": 113.7, "changing_bonds_ang": ["H–H 1.03", "O–H 1.23"]}]}, "starts_in_the_search": 9926, "series": ["Ge–H, with H or SiH₃ on the centre, in which what changes is the number of SiH₃ groups on the centre", "Ge(SiH₃)–H, with H or OH on the centre, in which what changes is the number of OH groups on the centre", "Ge(SiH₃)–H, with H or F on the centre, in which what changes is the number of F groups on the centre", "GeH₂(SiH₃)–H with each etchant"], "structures_ang": {"the separate cluster": ["Si -0.064 -1.006 -0.659", "Ge 0.063 0.990 0.649", "H -1.444 -1.201 -1.174", "H 0.865 -0.924 -1.816", "H 0.305 -2.189 0.162", "H -0.323 2.220 -0.197", "H 1.495 1.201 1.182", "H -0.896 0.911 1.854"], "the reactants' complex": ["Si 2.192 1.557 0.928", "Ge 0.068 0.978 1.855", "H -1.088 1.459 0.955", "O -0.085 -1.161 -1.114", "N -1.296 -1.725 -0.606", "O 1.868 -2.123 0.252", "O -3.147 -0.127 -1.818", "O -0.563 1.175 -2.066", "H 3.283 0.934 1.724", "H 2.369 3.033 0.976", "H 2.316 1.116 -0.482", "H -0.072 -0.543 2.057", "H -0.094 1.653 3.235", "H -1.261 -1.668 0.419", "H -1.282 -2.730 -0.816", "H 1.094 -1.720 -0.291", "H 1.674 -1.880 1.168", "H -2.569 -0.797 -1.332", "H -2.480 0.540 -2.072", "H -0.567 1.779 -1.310", "H -0.362 0.248 -1.660"], "saddle 1": ["Si 1.479 2.225 1.657", "Ge 0.281 0.224 1.173", "H -0.141 -0.353 2.601", "O 0.896 1.093 -1.129", "N 0.275 0.204 -2.049", "O -1.949 -2.583 -0.371", "O 0.860 1.056 -4.523", "O -1.720 -2.630 2.429", "H 0.763 3.411 1.116", "H 1.643 2.442 3.122", "H 2.840 2.194 1.060", "H -1.100 0.371 0.501", "H 1.086 -0.964 0.606", "H 0.601 -0.751 -1.844", "H -0.734 0.173 -1.836", "H -1.583 -1.718 -0.614", "H -1.885 -2.601 0.611", "H 1.505 1.763 -4.375", "H 0.625 0.713 -3.587", "H -2.567 -2.433 2.858", "H -1.174 -1.837 2.594"], "intermediate 1": ["Si 0.134 0.502 -1.865", "Ge 1.640 -0.309 -0.196", "H 1.554 -1.877 -0.727", "O 1.963 1.746 0.523", "N 0.798 2.339 1.086", "O -1.618 1.115 1.225", "O -0.646 -3.227 -0.326", "O -2.056 -1.603 1.511", "H -0.252 1.933 -1.742", "H -1.118 -0.306 -1.892", "H 0.773 0.334 -3.204", "H 1.117 -0.605 1.229", "H 3.171 -0.179 -0.414", "H 1.030 2.631 2.043", "H 0.620 3.216 0.582", "H -0.690 1.529 1.142", "H -2.143 1.520 0.520", "H 0.206 -2.763 -0.496", "H -1.092 -3.226 -1.187", "H -1.551 -2.114 0.843", "H -1.840 -0.656 1.347"], "saddle 2": ["Si -0.105 -1.846 0.804", "Ge -0.344 0.413 1.524", "H 1.819 0.052 1.679", "O -2.231 0.710 1.517", "N -2.769 0.606 0.193", "O 1.313 1.020 -2.104", "O 3.034 0.482 -0.201", "O -1.264 -0.060 -2.130", "H 0.821 -1.949 -0.349", "H 0.451 -2.643 1.930", "H -1.413 -2.445 0.423", "H 0.116 1.538 0.583", "H -0.160 0.709 3.023", "H -3.241 1.497 0.012", "H -3.517 -0.093 0.248", "H 1.989 0.778 -1.386", "H 1.761 0.844 -2.945", "H 3.492 -0.359 -0.357", "H 2.332 0.230 0.888", "H -1.726 0.198 -1.292", "H -0.357 0.316 -2.063"], "the products' complex": ["Si -2.568 -0.135 0.056", "Ge -0.855 1.531 0.221", "H -0.140 -1.129 -2.285", "O 0.638 0.051 0.221", "N 0.786 -0.687 1.422", "O 3.201 -1.919 0.916", "O 2.771 -0.089 -1.301", "O -2.112 3.051 0.083", "H -2.097 -1.507 0.395", "H -3.096 -0.174 -1.336", "H -3.717 0.181 0.951", "H -0.131 2.028 -1.049", "H -0.333 1.925 1.628", "H 0.769 -0.018 2.205", "H -0.053 -1.268 1.544", "H 3.340 -1.443 0.075", "H 2.319 -1.545 1.212", "H 2.483 -0.519 -2.120", "H 1.936 -0.021 -0.737", "H -2.711 3.066 0.844", "H -0.427 -1.380 -2.945"]}, "run_times": ["search by a learned potential (OrbMol-v2) plus a model of solvation, 3 runs (11 to 21 atoms): 72 to 1,052 s each on 16 vCPUs (AMD EPYC, Intel Xeon).", "convergence of saddles, with the descents to their ends, by B3LYP-D4 in C-PCM water, in PySCF, 5 runs (21 atoms): 323 to 1,662 s each on 8 vCPUs (AMD EPYC, Intel Xeon).", "relaxation of the lowest candidates by B3LYP-D4 in C-PCM water, in PySCF, 3 runs (21 atoms): 254 to 439 s each on 8 vCPUs (AMD EPYC, Intel Xeon).", "vibrations by B3LYP-D4 in C-PCM water, in PySCF, 5 runs (21 atoms): 290 to 463 s each on 16 vCPUs (AMD EPYC, Intel Xeon).", "def2-TZVPD single points in PySCF, in four functionals in SMD water, and in ωB97M-V also in C-PCM and a vacuum, 14 runs (2 to 21 atoms): 5 to 453 s each on 4 vCPUs (AMD EPYC, Intel Xeon).", "search by a learned potential (OrbMol-v2) plus a model of solvation, 3 runs (2 to 8 atoms): 13 to 72 s each on 4 vCPUs (AMD EPYC).", "relaxation of the lowest candidates by B3LYP-D4 in C-PCM water, in PySCF, 5 runs (2 to 13 atoms): 12 to 147 s each on 4 vCPUs (AMD EPYC).", "vibrations by B3LYP-D4 in C-PCM water, in PySCF, 5 runs (2 to 13 atoms): 4 to 181 s each on 4 vCPUs (AMD EPYC, Intel Xeon)."]}